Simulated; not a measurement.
{"formula": "C6H2O2F4", "space_group": "P2_1/c", "property": "orbital make-up of the electronic states", "method": {"name": "r²SCAN+rVV10, with Löwdin's projections of the states", "program": "our DFT code", "known_error": "In our tests on 61 crystals, our DFT code and VASP agreed within 0.05 eV on a centre and 1 point on a share nine times in ten, but another choice of orbitals often changes a share by 10 to 60% of itself, and typically moves a centre by 0.1 eV, or by 0.3 for an early metal's d and 0.7 for a metal's p."}, "notes": ["Our DFT code projects the states on free atoms' orbitals, made orthogonal by Löwdin's method, and our own script averages over energy, so counts and shares are approximate.", "A shell's centre is the mean energy of the middle 80% of its filled states, over all its element's atoms, and its marks are the means around their 10% and 90% points. Its count includes its share of the bonds, so a formally empty shell has one too.", "Energies are from the valence-band top, and states are counted down to −12 eV. A shell may have gaps between its marks, so its centre is a mean and needn't be a level. Weight in a distant band can pull a mark far out, and the centre too.", "The shares of the highest filled and the lowest empty state are means over any states that are degenerate with them. Those within 0.3 eV can differ, since a flatter band nearby can outweigh that state.", "The remaining notes are on the crystal's structure and ground state.", "In a crystal of molecules, the gap in r²SCAN+rVV10 was typically 35 to 45% narrower than by G₀W₀ in our tests."], "caution": "Some of these results are doubtful; see the notes after them.", "structure": {"cell": {"a": 6.48, "b": 4.697, "c": 9.803, "beta": 108.09}, "sites": [["C", "4e", 0.0655, 0.1992, 0.1062], ["C", "4e", 0.1479, 0.695, 0.4814], ["C", "4e", 0.2182, 0.005, 0.0904], ["H", "4e", 0.4658, 0.1795, 0.2306], ["O", "4e", 0.4269, 0, 0.1768], ["F", "4e", 0.1275, 0.1076, 0.7117], ["F", "4e", 0.2887, 0.6141, 0.9607]], "relaxed_in": "r²SCAN+rVV10", "starting_structure": "a measured one from the Crystallography Open Database"}, "values": {"filled_shells": {"C 2p": {"electrons_per_atom": 2.3, "centre_eV": -6.15, "lower_mark_eV": -10.9, "upper_mark_eV": -0.4}, "H 1s": {"electrons_per_atom": 0.4, "centre_eV": -9.01, "lower_mark_eV": -11.5, "upper_mark_eV": -4.9}, "O 2p": {"electrons_per_atom": 4.7, "centre_eV": -5.67, "lower_mark_eV": -10.3, "upper_mark_eV": -2.0}, "F 2p": {"electrons_per_atom": 5.3, "centre_eV": -6.48, "lower_mark_eV": -9.7, "upper_mark_eV": -3.8}}, "shares_within_0.3_eV_of_the_valence_band_top_percent": {"C 2p": 61, "O 2p": 30, "F 2p": 7, "the rest": 2}, "shares_within_0.3_eV_of_the_conduction_band_bottom_percent": {"C 2p": 29, "H 1s": 12, "F 2p": 11, "O 2p": 3, "the rest": 45}, "shares_of_the_highest_filled_state_percent": {"C 2p": 60, "O 2p": 29, "F 2p": 8, "the rest": 2}, "shares_of_the_lowest_empty_state_percent": {"C 2p": 28, "H 1s": 13, "F 2p": 11, "O 2p": 2, "the rest": 46}}, "ground_state": {"method": "r²SCAN+rVV10", "program": "our DFT code", "energy_above_hull_meV_per_atom": 317, "magnetic_order": "none"}, "notes_on_the_results": {"notes": ["What a shell has below the lowest energy that is counted, as in the 2s bands of N, O and F, is left out, so its count can be short. That limit may run through a band here, so the marks and centres of C 2p, H 1s and O 2p may depend on it.", "The rest of the states lies in shells that aren't named, such as most elements' outer s, or in no orbital, as between the atoms. At the conduction-band bottom it is so large that the named shells are a poor description.", "The remaining notes are on the crystal's structure and ground state.", "Its volume ends 8% smaller than in the measured structure from which it began. The calculation leaves out thermal and zero-point expansion."]}, "run_times": {"this_property": ["Our DFT code, r²SCAN+rVV10 single point with density of states (28 atoms, 72 k-points, 648-point k-mesh for the density of states): 37 s on 16 vCPUs (AMD EPYC)."]}}